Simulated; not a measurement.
{"formula": "TiAu8Al2", "space_group": "C2/m", "property": "Mössbauer parameters", "of": {"nucleus": "197Au"}, "method": {"name": "r²SCAN", "program": "dft", "known_error": "Those of linear gold(I) were 11 to 38% too small, and those of square-planar gold(III) up to 1.9 mm/s off, most of all where the measured one is near zero. These runs use the DFT code's usual PAW data, as the ground state did."}, "notes": ["The hyperfine field rests on the calculated magnetic order, leaves out its orbital and dipolar parts, which can be as large, and isn't given as a value. It has hardly been tested at this nucleus, and may be several times off.", "Spin–orbit coupling is left out, which can move the gradients at and beside Au. In our tests it moved some heavy elements' by next to nothing, and Bi's in Bi₂Se₃ by over half.", "The gradients are those of the magnetic state, whose order, uneven filling of the orbitals or slight distortion can give a site a gradient or an asymmetry that the structure's symmetry forbids.", "The line was fitted to shifts from −1.47 to +2.45 mm/s, so one outside that range may be further off.", "The remaining notes are on the crystal's structure and ground state.", "r²SCAN can give a metal moments that are too large, or that the real one lacks, and can choose the wrong order."], "structure": {"cell": {"a": 8.261, "b": 10.868, "c": 4.401, "beta": 101.91}, "sites": [["Ti", "2a", 0, 0, 0], ["Au", "4g", 0, 0.2505, 0], ["Au", "4i", 0.3375, 0, 0.0672], ["Au", "8j", 0.176, 0.1321, 0.5417], ["Al", "4h", 0, 0.3636, 0.5]], "relaxed_in": "r²SCAN", "starting_structure": "a calculated one from the Alexandria database"}, "values": {"sites": {"Au1": {"isomer_shift_mm_per_s": null, "quadrupole_splitting_mm_per_s": 1.41, "Vzz_1e21_V_per_m2": 12.1, "asymmetry": 0.77, "Vzz_axis": "at 67° to its shortest bond (to Al)", "contact_hyperfine_field_T": null}, "Au2": {"isomer_shift_mm_per_s": null, "quadrupole_splitting_mm_per_s": -1.42, "Vzz_1e21_V_per_m2": -13.2, "asymmetry": 0.26, "Vzz_axis": "at 36° to its shortest bond (to Al)", "contact_hyperfine_field_T": null}, "Au3": {"isomer_shift_mm_per_s": null, "quadrupole_splitting_mm_per_s": -1.45, "Vzz_1e21_V_per_m2": -12.5, "asymmetry": 0.77, "Vzz_axis": "at 89° to its shortest bond (to Al)", "contact_hyperfine_field_T": null}}}, "ground_state": {"method": "r²SCAN", "program": "dft", "energy_above_hull_meV_per_atom": 89, "magnetic_order": "antiferromagnetic"}, "notes_on_the_results": {"notes": ["The parameters are for atoms at rest. Velocities are for the γ ray of 77.3 keV. The splitting has the sign of eQVzz, for the ground level's tabulated quadrupole moment Q of +547 mb (Stone, IAEA, INDC(NDS)-0833, 2021). A site's number counts its element's sites in the structure's order.", "At Au1 the isomer shift comes out as +3.28 mm/s.", "At Au1 the calculation gives a contact hyperfine field of size 6.7 T.", "At Au2 the isomer shift comes out as +2.99 mm/s.", "At Au2 the calculation gives a contact hyperfine field of size 1.2 T.", "At Au3 the isomer shift comes out as +1.69 mm/s.", "At Au3 the calculation gives a contact hyperfine field of size 15.0 T.", "By Löwdin's projections in the DFT code, Au1's d orbitals hold 9.66 electrons, and dxy + dx²−y² − (dxz + dyz)/2 − dz² is −0.10, with z along the axis of Vzz; Au2's d orbitals hold 9.64 electrons, and dxy + dx²−y² − (dxz + dyz)/2 − dz² is +0.07, with z along the axis of Vzz; Au3's d orbitals hold 9.68 electrons, and dxy + dx²−y² − (dxz + dyz)/2 − dz² is +0.01, with z along the axis of Vzz. These counts move charge from anions to cations, so they compare only between sites with like neighbours, and to about 0.03 electron. A positive imbalance makes Vzz more positive, but uneven p orbitals, which aren't counted, often outweigh it.", "The isomer shift is against a source in Pt, from the density at the nucleus by a straight line that is fitted to the measured shifts of 12 sites. It misses those by nearly a fifth of their range, so the shift isn't given as a value."]}, "run_times": {"this_property": ["r²SCAN single point with electric field gradients (22 atoms, 520 k-points, spin-polarised): 8.8 min on 16 vCPUs (Intel Xeon).", "r²SCAN single point with electric field gradients on a coarser k-mesh as a check (22 atoms, 240 k-points, spin-polarised): 2.9 min on 16 vCPUs (Intel Xeon).", "r²SCAN single point (22 atoms, 240 k-points, spin-polarised): 58 s on 16 vCPUs (AMD EPYC).", "Together these used 3.4 vCPU-hours."]}}